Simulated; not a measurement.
{"formula": "EuPd2Cu3", "space_group": "P6/mmm", "property": "magnetic ground state among collinear orders", "method": {"name": "r²SCAN", "program": "dft", "known_error": "On compounds whose moments are Eu's in our tests, it told rightly whether a magnet has a net moment or is an antiferromagnet in 40 of 65, gave a net moment to 25 of the 51 antiferromagnets, and gave moments to all 6 that have no magnetic order. Its competing phases and elements may have used any of our builds. Put on one zero, their energies agreed within 0.13 meV per atom in nine of ten, but about one magnetic run in fifty ended in another state."}, "notes": ["The moments are spins alone, and a site's is that within a sphere whose radius is about 0.4 of its atom's shortest bond.", "The polarisation is averaged over about 0.1 eV.", "Eu's filled 4f levels lie too high, and can add states of one spin at the Fermi level, so the polarisation may be far too large.", "r²SCAN puts Eu's filled 4f levels too high, which narrows the gap of a compound of divalent Eu or closes it, and its volume can be 5% too small. It also binds trivalent Eu too weakly, by about 0.6 eV for each Eu atom beyond its usual error, in our test against measurement.", "r²SCAN can choose the wrong magnetic order in a metal."], "caution": "Some of these results are doubtful; see the notes after them.", "structure": {"cell": {"a": 5.172, "c": 4.236}, "sites": [["Eu", "1a", 0, 0, 0], ["Pd", "2c", "1/3", "2/3", 0], ["Cu", "3g", 0.5, 0, 0.5]], "relaxed_in": "r²SCAN", "starting_structure": "a calculated one from the Materials Project"}, "values": {"magnetic_order": "ferromagnetic", "kind_of_order_is_decided_in_this_method": false, "net_moment_μB_per_formula_unit": 6.84, "magnetisation_T": 0.81, "site_moments_μB": {"Eu": 6.67, "Pd": -0.03}, "spin_polarisation_at_fermi_level_percent": 65, "list_of_orders": [{"order": "spins opposed in none of the Eu–Eu pairs at 4.24 Å and 2/3 at 5.17 Å", "energy_meV_per_magnetic_atom": -3.7}, {"order": "spins opposed in all of the Eu–Eu pairs at 4.24 Å and 2/3 at 5.17 Å", "energy_meV_per_magnetic_atom": -2.9}, {"order": "parallel spins", "energy_meV_per_magnetic_atom": 0}, {"order": "spins opposed in all of the Eu–Eu pairs at 4.24 Å and none at 5.17 Å", "energy_meV_per_magnetic_atom": 1.0}]}, "ground_state": {"method": "r²SCAN", "program": "dft", "energy_above_hull_meV_per_atom": 28}, "notes_on_the_results": {"notes": ["By their coarse meshes of k-points, the list's energies can be several meV off.", "The crystal lies 28 meV per atom above another structure of this formula, one built by analogy with a form of LaCu₃Al₂, in space group Cmmm.", "The magnetic order is undecided, since the lowest states are too close to rank with confidence. One of them has opposed spins and no net moment, and the values are for another.", "This is the lowest state found from four collinear starts. The list's distances and energies, per Eu, are from rougher runs with fewer k-points, on the structure relaxed from parallel spins. With the full k-points, and relaxed only where that promised a gain, the best other state lies 1.1 meV per Eu higher."]}}